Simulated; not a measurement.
{"formula": "Cd2SnGeP4", "space_group": "I-4", "property": "point defect", "of": {"defect": "Al on Ge's site"}, "method": {"name": "r²SCAN supercell at one k-point, searched from several starting structures in PBEsol, corrected for its size, and set against HSE06's band edges", "program": "VASP 6.6.1, with our DFT code for the band edges and the permittivity, and pydefect 0.10.1 for the correction", "known_error": "Twenty-four acceptors' levels were 0.26 eV from measured ones on average, and mostly too deep; formation energies were 0.5 eV off for Schottky and Frenkel pairs, nearly all in halides, and a like calculation of neutral oxygen vacancies was 0.8 eV off."}, "notes": ["Charges from +1 to −1 were calculated, in a supercell of 48 atoms whose images lie 10.8 Å apart. There, at one mean-value k-point, away from Γ, VASP relaxed nine defect structures with PBEsol, and then, with r²SCAN, the best at each charge that the defect held. A relaxation stops, often at its first step in the second functional, once it is predicted to gain under 4 meV more in the first or 8 meV in the second, and that gain is counted. One that runs out of steps may have up to 50 meV left. The size correction (after Kumagai and Oba) uses a static permittivity of 13.4."], "structure": {"cell": {"a": 5.845, "c": 11.227}, "sites": [["Cd", "2a", 0, 0, 0], ["Cd", "2c", 0, 0.5, 0.25], ["Sn", "2b", 0, 0, 0.5], ["Ge", "2d", 0, 0.5, 0.75], ["P", "8g", 0.2293, 0.2649, 0.6309]], "relaxed_in": "r²SCAN", "starting_structure": "a calculated one from the Open Quantum Materials Database"}, "values": {"host_band_gap_eV": 1.4, "stable_charges": [1, 0, -1], "transition_levels": [{"charges": "+1/0", "above_valence_band_eV": 0.0, "below_conduction_band_eV": 1.4}, {"charges": "0/-1", "above_valence_band_eV": 0.03, "below_conduction_band_eV": 1.37, "kind": "shallow acceptor"}], "formation_energy_with_fermi_level_at_valence_band_top_eV": {"+1": 0.9, "0": 0.9, "-1": 0.93}, "formation_energy_with_fermi_level_in_mid_gap_eV": 0.23, "growth_for_these_energies": {"favours_the_defect": "most", "chemical_potentials_from_elements_at_0_K_eV": {"Al": -1.22, "Ge": -0.07}, "in_equilibrium_with": ["solid CdGeP₂ from the Materials Project", "solid AlP from the Materials Project", "solid CdP₂ from the Materials Project", "solid Cd₃P₂ from the Materials Project"]}}, "ground_state": {"method": "r²SCAN", "program": "our DFT code", "energy_above_hull_meV_per_atom": 4, "magnetic_order": "none"}, "notes_on_the_results": {"notes": ["Aligned by the mean electrostatic potential, HSE06's valence-band top lies 0.25 eV below r²SCAN's, and its conduction-band bottom 0.13 eV above r²SCAN's, whose gap is 1.01 eV with the supercell's settings. These values leave out spin–orbit coupling, which hardly changes the ground state's gap. Unless it is said below, a deep level stays put while those edges move, so its depth changes by that edge's shift.", "The level (0/−1) is shallow: no deeper state of its hole was found by a search that began in PBEsol, and a hydrogen-like model with a calculated band mass of 0.39 free-electron masses binds it by roughly 0.029 eV.", "At a charge of −1, it has 4 P at 2.35 Å, where Ge had 4 P at 2.34 Å. At a charge of +1, it has 4 P at 2.28 to 2.37 Å, where Ge had 4 P at 2.34 Å, and lies 0.4 Å off the site, and 2 P atoms have moved 0.9 Å off their sites, and two P have formed a bond of 2.24 Å.", "These energies put the crystal 4 meV per atom above its competing phases of other formulas, which is within the functional's error, so it is taken as level with them, which narrows the chemical potentials' range or fixes them.", "With the Fermi level less than 0.47 eV below the conduction-band bottom its energy is below zero, so it would form until it had pushed the Fermi level back.", "The level (+1/0) lies so near the valence-band top that the charge +1 may not be stable. This Al has no valence electron left to give once the defect's charge is −1, so at +1 the further holes are on the host's atoms. Only the nearest neighbours are listed, so longer bonds may be left out.", "The remaining notes are on the crystal's structure and ground state.", "At its size, the gap in r²SCAN is typically 20 to 40% too narrow, by our tests, and can be under half the real one."]}, "run_times": {"this_property": ["Our DFT code, r²SCAN single point (8 atoms, 4×4×4 k-mesh): 6 s on 4 vCPUs (Intel Xeon 6975P-C).", "Our DFT code, HSE06 single point with band energies (8 atoms, 75 k-points, bands at 3 k-points): 63 s on 16 vCPUs (AMD EPYC).", "Our DFT code, r²SCAN single point with band energies (8 atoms, 5×5×5 k-mesh, bands at 4 k-points): 11 s on 4 vCPUs (AMD EPYC).", "Our DFT code, r²SCAN DFPT Γ-point phonons, permittivity and Born charges with their ground state (8 atoms, 128 k-points, further k-points of its own for the field's response): 97 s on 16 vCPUs (AMD EPYC).", "pydefect, finite-size charge corrections, 8 runs: 2 to 3 s each on 4 vCPUs (Intel Xeon), summing to 19 s.", "Its runs, timed or not, include those on the perfect crystal, and any on an element, but not those behind its hull of competing phases."]}}